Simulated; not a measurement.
{"material": "amorphous SiO₂/largely crystalline HfO₂ with an oxide layer of 50% Cs and 50% Gd", "family": "dipole layers between amorphous silica and largely crystalline hafnia", "design": {"dopant": "Gd", "codopant": "Cs", "share": 50}, "added_cations_1e14_per_cm2": {"Cs": 3.63, "Gd": 3.63}, "method": "Learned potentials made this structure. NEP89 quenched the two films, and PET-MAD relaxed them, and then, with every mass set to 25 u, melted the middle of the stack at 5000 K, held it at 3200 K for 4.5 ps, cooled it to 1400 K in 9 ps and then to 100 K, and relaxed it. r²SCAN in VASP at 420 eV (PAW, Γ point, dipole correction) then relaxed it for up to 12 steps, towards 0.12 eV/Å. Atoms tagged 0 stayed where the potentials put them, and those tagged 2 moved as one body. A threshold shift is the vacuum step of a blank, which is the same stack with a layer of HfO₂, less this stack's. The learned potential is poor for open 4f shells, so it melted Y in place of Gd, and only the DFT relaxation tells the two apart. There Gd is trivalent, with its 4f electrons held in the core, so their levels are left out of the gap. Our DFT code has no PAW file of Eu, Gd or Yb with 4f in the core, so VASP calculated these cells. The undoped ones are our DFT code's.", "check_against_measurements": "This method missed its check: for six elements, differences between mean shifts were 0.32 V off, where 0.25 was allowed and predicting no change gives 0.44. That supports a large change's direction, and not its size. The other quantities are unchecked. No measured shift was compared for Cs. Measured with Gd alone, in other stacks: about −0.35 V from a cap of unknown dose, though +0.11 V without the gate's silicon overlayer (Caraveo-Frescas et al., Applied Physics Letters, 2012).", "limits": "There is no silicon channel, gate metal or fixed charge, and the layer was put at the interface by hand. The potentials have no explicit long-range electrostatics. PET-MAD's energies favour large dipoles more than r²SCAN's do, so it probably exaggerates differences between layers. The slab's free faces can set its gap. The melt's height is fixed by an assumed volume for each oxide, which the added thickness mostly repeats.", "note": "This is one small glass. Its step scatters from glass to glass by 0.6 to 1.2 V, depending on the layer, so only the mean of many is a prediction. A state's shares are of its weight inside VASP's PAW spheres, and another division would give other shares.", "zero_of_the_shifts": "The blank only adds HfO₂ to HfO₂, which should shift nothing, yet its vacuum step lies 0.26 ± 0.05 V from that of the stack with no layer, for an unknown cause. So the zero of these shifts is unsure by about that much, and those from the blank were mostly more negative than the measured ones.", "threshold_shift_of_all_cells_V": {"mean": -1.103, "standard_error": 0.09, "cells": 126, "mean_from_the_stack_with_no_layer": -0.842}, "r2SCAN": {"vacuum_step_hafnia_less_silica_eV": 0.155, "slab_gap_eV": 3.319, "highest_filled_state_shares": {"Si": 0.0, "O": 0.91, "Hf": 0.06, "Gd": 0.02, "Cs": 0.01}, "lowest_empty_state_shares": {"Si": 0.43, "O": 0.54, "Hf": 0.0, "Gd": 0.01, "Cs": 0.02}, "threshold_shift_V": -1.422, "largest_force_left_eV_per_angstrom": 0.164, "dopants": {"Cs": {"effective_coordination_number": 7.67, "oxygen_bond_angstrom": 3.234, "share_of_its_oxygens_on_Si": 0.71, "share_of_its_oxygens_on_Hf": 0.29}, "Gd": {"effective_coordination_number": 5.48, "oxygen_bond_angstrom": 2.291, "share_of_its_oxygens_on_Si": 0.3, "share_of_its_oxygens_on_Hf": 0.75}}, "Si_O_Si_bridges": 46, "oxygens_on_one_Si": 5, "O_O_bonds": 0}, "structure_from_the_learned_potentials": {"cell_angstrom": [10.5, 10.5, 30.0], "elements": "Si O Si O O O O O O Si O O Si O O O Si O O O Si O O O Si O O O O O Si O Si Si Si Si Si Si O O O O O Si Si O O O Si O O Si O Si Si O O Si O Si O O O O Si O O O O O Si O O O O Hf O O O O Hf O O Hf O Hf Hf O O O O O Hf O Hf O Hf O Hf Hf Hf O Hf O Hf O Hf O Hf O O Hf O O Hf O Hf O O O O O O Hf Hf Hf Hf O O O O Hf O O O O O O O O O Hf O O Gd O O Cs O Gd Cs Gd Gd O O Cs O O Cs O", "tags": "1101011001111011100000001111101011110001110010010010100110011011100100011222211212221212111121121112121222112221121122111211122112222222111122121111111111111111", "positions_angstrom": [[0.367, 1.798, 15.549], [0.723, 3.018, 16.606], [9.562, 9.841, 6.573], [6.91, 9.904, 13.534], [8.583, 8.67, 5.965], [10.448, 2.731, 11.936], [3.786, 3.418, 10.908], [3.155, 3.699, 8.128], [9.185, 4.072, 5.868], [1.707, 7.996, 11.349], [3.529, 0.741, 9.754], [1.166, 8.908, 12.673], [6.43, 8.188, 9.639], [2.905, 9.26, 7.861], [5.08, 9.009, 9.255], [6.34, 2.776, 10.502], [3.566, 9.629, 9.316], [1.441, 1.63, 7.564], [7.373, 2.01, 6.048], [2.531, 6.176, 7.578], [7.741, 3.559, 6.499], [5.068, 5.57, 7.858], [2.299, 7.861, 5.637], [6.284, 1.317, 8.319], [2.962, 2.066, 10.572], [1.573, 2.67, 9.844], [8.931, 8.417, 12.672], [5.732, 2.478, 13.278], [7.151, 9.016, 10.86], [8.574, 0.166, 7.59], [7.308, 8.757, 12.51], [7.752, 3.458, 8.155], [3.138, 5.0, 11.463], [7.243, 2.328, 9.259], [6.601, 3.074, 12.11], [9.256, 1.723, 11.487], [7.122, 0.737, 7.063], [2.515, 6.272, 5.96], [0.587, 4.054, 7.584], [0.194, 8.255, 10.641], [9.775, 0.202, 11.722], [3.284, 5.615, 9.924], [2.121, 0.061, 5.66], [1.067, 1.28, 5.995], [5.989, 6.078, 11.843], [4.037, 5.784, 5.484], [10.129, 0.573, 5.66], [2.824, 8.801, 10.504], [3.575, 5.255, 8.412], [0.416, 9.106, 7.085], [8.035, 2.236, 12.439], [7.108, 8.424, 6.664], [6.891, 4.723, 12.058], [5.492, 5.781, 6.297], [1.964, 9.177, 6.535], [4.47, 5.651, 12.22], [2.059, 6.498, 11.769], [1.657, 3.068, 8.3], [7.347, 8.009, 8.223], [1.398, 2.706, 12.696], [6.184, 6.693, 10.308], [6.373, 9.893, 6.504], [2.059, 4.188, 12.523], [1.289, 2.165, 14.218], [10.182, 9.149, 11.955], [0.985, 2.749, 5.286], [1.237, 5.369, 5.412], [8.68, 1.871, 9.956], [6.233, 7.219, 6.031], [6.572, 4.59, 5.971], [0.334, 4.105, 5.983], [6.52, 7.31, 12.797], [7.445, 5.107, 17.847], [2.324, 8.203, 22.894], [0.562, 3.269, 24.709], [4.073, 7.089, 23.18], [5.819, 5.682, 22.695], [0.271, 9.775, 19.872], [4.149, 2.578, 20.976], [7.578, 0.462, 24.646], [5.919, 8.943, 20.548], [4.069, 3.273, 24.707], [0.568, 0.46, 24.652], [4.067, 1.838, 23.182], [7.096, 3.388, 15.886], [0.573, 7.086, 23.187], [9.295, 3.18, 20.569], [7.565, 3.272, 24.705], [7.797, 4.625, 20.63], [7.51, 2.113, 21.039], [9.226, 7.218, 19.179], [2.724, 0.06, 19.529], [9.316, 4.422, 24.282], [2.259, 7.81, 18.692], [5.97, 3.593, 20.671], [2.312, 0.426, 22.697], [9.37, 8.585, 20.623], [5.455, 5.431, 19.998], [7.325, 0.952, 18.779], [2.315, 4.421, 24.282], [3.91, 6.231, 18.726], [5.817, 2.954, 22.887], [7.334, 6.241, 19.452], [4.066, 5.713, 24.648], [0.563, 1.836, 23.18], [4.08, 8.521, 24.709], [5.644, 4.255, 16.987], [0.62, 7.531, 21.079], [5.818, 4.423, 24.276], [7.573, 8.522, 24.707], [5.824, 8.206, 22.885], [2.698, 3.51, 17.065], [0.468, 2.209, 21.106], [9.316, 5.682, 22.701], [0.69, 6.173, 18.705], [9.13, 2.159, 18.768], [9.326, 9.674, 24.278], [9.327, 8.204, 22.894], [0.037, 4.556, 19.775], [2.256, 5.483, 17.477], [5.489, 0.127, 19.492], [0.578, 8.519, 24.714], [4.064, 8.19, 20.967], [4.018, 1.528, 19.053], [2.178, 8.8, 20.377], [7.569, 1.838, 23.176], [5.826, 9.671, 24.277], [7.504, 7.59, 21.138], [10.144, 5.685, 17.123], [5.821, 0.429, 22.695], [7.564, 5.714, 24.654], [7.573, 7.089, 23.181], [4.07, 0.462, 24.65], [2.314, 2.95, 22.897], [9.322, 0.429, 22.69], [2.31, 5.678, 22.699], [2.464, 5.692, 20.007], [6.093, 2.627, 18.852], [5.942, 7.742, 19.01], [3.693, 1.616, 17.149], [0.567, 5.711, 24.659], [2.325, 9.671, 24.282], [7.895, 9.852, 19.919], [9.316, 2.956, 22.889], [7.269, 1.507, 14.792], [5.032, 6.139, 17.016], [2.126, 2.579, 18.949], [2.802, 6.549, 14.817], [7.249, 0.542, 16.899], [9.057, 3.864, 16.938], [7.536, 7.98, 16.189], [0.782, 0.922, 18.563], [2.101, 3.796, 20.753], [4.09, 3.898, 15.745], [2.342, 1.556, 11.995], [3.733, 0.385, 14.432], [0.711, 0.467, 16.361], [4.138, 4.046, 18.447], [9.564, 5.496, 10.066], [9.329, 2.075, 15.185]]}, "structure_after_r2SCAN": {"cell_angstrom": [10.5, 10.5, 30.0], "elements": "Si O Si O O O O O O Si O O Si O O O Si O O O Si O O O Si O O O O O Si O Si Si Si Si Si Si O O O O O Si Si O O O Si O O Si O Si Si O O Si O Si O O O O Si O O O O O Si O O O O Hf O O O O Hf O O Hf O Hf Hf O O O O O Hf O Hf O Hf O Hf Hf Hf O Hf O Hf O Hf O Hf O O Hf O O Hf O Hf O O O O O O Hf Hf Hf Hf O O O O Hf O O O O O O O O O Hf O O Gd O O Cs O Gd Cs Gd Gd O O Cs O O Cs O", "tags": "1101011001111011100000001111101011110001110010010010100110011011100100011222211212221212111121121112121222112221121122111211122112222222111122121111111111111111", "positions_angstrom": [[0.08, 1.962, 15.419], [0.404, 3.197, 16.462], [9.562, 9.841, 6.573], [6.819, 9.972, 13.419], [8.583, 8.67, 5.965], [10.343, 2.751, 11.876], [3.739, 3.445, 10.931], [3.155, 3.699, 8.128], [9.185, 4.072, 5.868], [1.615, 8.05, 11.286], [3.51, 0.764, 9.774], [1.085, 8.949, 12.627], [6.401, 8.196, 9.616], [2.905, 9.26, 7.861], [5.061, 9.04, 9.231], [6.265, 2.881, 10.407], [3.55, 9.658, 9.317], [1.441, 1.63, 7.564], [7.373, 2.01, 6.048], [2.531, 6.176, 7.578], [7.741, 3.559, 6.499], [5.068, 5.57, 7.858], [2.299, 7.861, 5.637], [6.284, 1.317, 8.319], [2.931, 2.084, 10.599], [1.553, 2.677, 9.837], [8.861, 8.419, 12.658], [5.516, 2.503, 13.114], [7.15, 9.024, 10.806], [8.574, 0.166, 7.59], [7.24, 8.791, 12.46], [7.752, 3.458, 8.155], [3.065, 5.034, 11.448], [7.206, 2.349, 9.244], [6.451, 3.134, 12.026], [9.134, 1.744, 11.49], [7.122, 0.737, 7.063], [2.515, 6.272, 5.96], [0.587, 4.054, 7.584], [0.101, 8.335, 10.588], [9.654, 0.234, 11.772], [3.259, 5.62, 9.908], [2.121, 0.061, 5.66], [1.067, 1.28, 5.995], [5.888, 6.132, 11.824], [4.037, 5.784, 5.484], [10.129, 0.573, 5.66], [2.77, 8.842, 10.485], [3.575, 5.255, 8.412], [0.416, 9.106, 7.085], [7.889, 2.317, 12.36], [7.108, 8.424, 6.664], [6.774, 4.773, 12.027], [5.492, 5.781, 6.297], [1.964, 9.177, 6.535], [4.364, 5.733, 12.209], [1.942, 6.54, 11.663], [1.657, 3.068, 8.3], [7.347, 8.009, 8.223], [1.29, 2.754, 12.647], [6.098, 6.72, 10.28], [6.373, 9.893, 6.504], [1.924, 4.24, 12.421], [1.132, 2.278, 14.173], [10.088, 9.185, 11.936], [0.985, 2.749, 5.286], [1.237, 5.369, 5.412], [8.601, 1.83, 9.944], [6.233, 7.219, 6.031], [6.572, 4.59, 5.971], [0.334, 4.105, 5.983], [6.439, 7.363, 12.751], [7.078, 5.451, 17.484], [1.968, 8.505, 22.536], [0.205, 3.571, 24.351], [3.717, 7.391, 22.822], [5.463, 5.985, 22.337], [-0.055, 10.044, 19.662], [3.817, 2.882, 20.644], [7.222, 0.764, 24.288], [5.571, 9.216, 20.237], [3.713, 3.575, 24.349], [0.212, 0.762, 24.294], [3.711, 2.14, 22.824], [6.773, 3.601, 15.635], [0.217, 7.388, 22.829], [8.936, 3.538, 20.268], [7.209, 3.574, 24.347], [7.438, 4.942, 20.257], [7.169, 2.44, 20.716], [8.869, 7.522, 18.83], [2.39, 0.32, 19.225], [8.96, 4.724, 23.924], [1.868, 8.126, 18.302], [5.623, 3.91, 20.352], [1.956, 0.728, 22.339], [9.02, 8.845, 20.312], [5.108, 5.741, 19.657], [6.978, 1.253, 18.598], [1.959, 4.723, 23.924], [3.599, 6.539, 18.384], [5.461, 3.256, 22.529], [6.967, 6.557, 19.1], [3.71, 6.015, 24.29], [0.207, 2.138, 22.822], [3.724, 8.823, 24.351], [5.3, 4.59, 16.611], [0.26, 7.775, 20.733], [5.462, 4.725, 23.918], [7.217, 8.824, 24.349], [5.468, 8.508, 22.527], [2.388, 3.792, 16.768], [0.111, 2.523, 20.739], [8.96, 5.984, 22.343], [0.354, 6.482, 18.338], [8.737, 2.49, 18.516], [8.97, 9.976, 23.92], [8.971, 8.506, 22.536], [-0.326, 4.852, 19.36], [1.902, 5.739, 17.158], [5.154, 0.407, 19.239], [0.222, 8.821, 24.356], [3.713, 8.434, 20.615], [3.684, 1.778, 18.778], [1.82, 9.046, 20.022], [7.213, 2.14, 22.818], [5.47, 9.973, 23.919], [7.149, 7.852, 20.795], [9.819, 6.019, 16.737], [5.465, 0.731, 22.337], [7.208, 6.016, 24.296], [7.217, 7.391, 22.823], [3.714, 0.764, 24.292], [1.958, 3.252, 22.539], [8.966, 0.731, 22.332], [1.954, 5.98, 22.341], [2.122, 6.064, 19.649], [5.725, 2.907, 18.59], [5.612, 8.059, 18.673], [3.45, 1.946, 16.862], [0.211, 6.013, 24.301], [1.969, 9.974, 23.924], [7.55, 10.145, 19.698], [8.959, 3.258, 22.531], [7.013, 1.616, 14.684], [4.68, 6.481, 16.669], [1.884, 2.884, 18.653], [2.57, 6.922, 14.663], [6.968, 0.745, 16.749], [8.733, 4.146, 16.679], [7.78, 8.284, 16.032], [0.392, 1.282, 18.428], [1.779, 4.146, 20.426], [3.736, 4.226, 15.41], [2.253, 1.587, 11.998], [3.48, 0.312, 14.542], [0.363, 0.624, 16.234], [3.842, 4.413, 18.072], [9.519, 5.477, 10.324], [9.082, 2.268, 14.949]]}, "run_times": ["melt and quench of 2 cells with the learned potential PET-MAD, 64 runs (160 atoms): 2,176 to 5,678 s each on 4 vCPUs (AMD EPYC, Intel Xeon).", "r²SCAN relaxation in VASP, 126 runs (160 atoms): 1,190 to 7,216 s each on 16 vCPUs (AMD EPYC, Intel Xeon).", "HSE06 single point in VASP, 4 runs (160 atoms): 1,273 to 1,780 s each on 16 vCPUs (AMD EPYC, Intel Xeon)."]}